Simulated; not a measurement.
{"formula": "Ba3Ag2Zn2", "space_group": "Immm", "property": "relaxed structure and formation energy", "method": {"name": "r²SCAN", "program": "dft", "known_error": "On alloys and other crystals with few anions or none in our tests, it missed measured formation enthalpies by 0.05 eV per atom and volumes by 1.5% on average. Its competing phases and elements may have used one too. Put on one zero, their energies agreed within 0.13 meV per atom in nine of ten, but about one magnetic run in fifty ended in another state."}, "notes": ["A learned potential took the relaxation's first steps, and DFT finished it. No distortion of lower symmetry was looked for, except any that an order of spins or orbitals brings, so the crystal may be unstable against one.", "The hull is built from a list of measured and predicted phases of these elements, in the same method. Most of those were relaxed by a learned potential and then loosely by DFT, which in a few left the potential's cell as it was.", "In our tests the cohesive energies of 22 transition metals missed by 0.4 eV per atom on average, and a compound carries its elements' errors in proportion.", "The states at the Fermi level are averaged over about 0.1 eV.", "A label such as Ba1 counts that element's sites, in the structure's order.", "The formation energy is relative to bcc Ba, fcc Ag and hcp Zn.", "Our list of phases has no other structure of this formula, so none was compared."], "structure": {"cell": {"a": 4.655, "b": 4.762, "c": 20.934}, "sites": [["Ba", "2a", 0, 0, 0], ["Ba", "4j", 0.5, 0, 0.3195], ["Ag", "4j", 0.5, 0, 0.1293], ["Zn", "4i", 0, 0, 0.4381]], "relaxed_in": "r²SCAN", "before_relaxation": {"source": "a calculated one from the Alexandria database", "space_group": "Immm", "cell": {"a": 4.604, "b": 4.879, "c": 21.032}, "sites": [["Ba", "2a", 0, 0, 0], ["Ba", "4j", 0.5, 0, 0.3181], ["Ag", "4j", 0.5, 0, 0.1305], ["Zn", "4i", 0, 0, 0.437]]}}, "values": {"formation_energy_eV_per_atom": -0.227, "energy_above_hull_meV_per_atom": 23, "cohesive_energy_eV_per_atom": 2.34, "band_gap_eV": 0.0, "states_at_fermi_level_per_eV_per_atom": 0.82, "unenhanced_sommerfeld_coefficient_mJ_per_K2_per_mol_of_atoms": 1.93, "density_g_per_cm3": 5.43, "volume_Å3_per_atom": 33.15, "magnetic_order": "none", "dimensions_of_bonding": 3, "is_polar": false, "nearest_neighbours_Å": {"Zn–Zn": 2.59, "Ag–Zn": 2.77, "Ba–Zn": 3.4, "Ba–Ag": 3.5}, "neighbours": {"Ba1": "4 Ag at 3.57 Å and 8 Zn at 3.57 Å", "Ba2": "2 Zn at 3.40 Å, 5 Ag (4 at 3.50 and 1 at 3.98 Å) and 6 Ba (4 at 4.42 and 2 at 4.47 Å)", "Ag": "2 Zn at 2.77 Å (119° apart) and 7 Ba (4 at 3.50, 2 at 3.57 and 1 at 3.98 Å)", "Zn": "1 Zn at 2.59 Å, 2 Ag at 2.77 Å and 6 Ba (2 at 3.40 and 4 at 3.57 Å)"}, "lowest_mixture_of_other_formulas": [{"formula": "BaAg", "space_group": "Pnma", "share_of_atoms": 0.571, "formation_energy_eV_per_atom": -0.267, "structure_is_from": "the Materials Project"}, {"formula": "Ba2Zn3", "space_group": "Immm", "share_of_atoms": 0.306, "formation_energy_eV_per_atom": -0.215, "structure_is_from": "Alexandria"}, {"formula": "BaZn5", "space_group": "Cmcm", "share_of_atoms": 0.122, "formation_energy_eV_per_atom": -0.26, "structure_is_from": "the Materials Project"}], "energy_above_that_mixture_meV_per_atom": 23}, "notes_on_the_results": {"notes": ["The relaxed crystal is itself among the listed phases, one from Alexandria.", "No lower state came from starting with parallel or opposed spins."]}, "run_times": {"relaxation_and_ground_state": ["The learned potential PET-MAD, first guess at the structure, which DFT may not use (7 atoms): 12 s on 4 vCPUs (AMD EPYC).", "r²SCAN single point, 9 runs (7 atoms): from 9 s (144 k-points, light settings) to 31 s (144 k-points, spin-polarised, light settings) on 4 vCPUs (AMD EPYC), summing to 2.7 min.", "r²SCAN single point, 3 runs (14 atoms, spin-polarised, light settings): from 22 s to 29 s (both of those: 72 k-points) on 16 vCPUs (AMD EPYC), summing to 80 s.", "r²SCAN relaxation (7 atoms, 160 k-points, 5 steps): 7 s on 16 vCPUs (AMD EPYC).", "r²SCAN single point with band energies (7 atoms, 200 k-points, bands at 220 k-points): 12 s on 16 vCPUs (AMD EPYC).", "Together these used 38 vCPU-minutes."]}}